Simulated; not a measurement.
{"series": "Metals through monolayer 1H-WSe₂ with a vacancy of one W and three of its Se neighbours (cut from the upper face)", "what_changes": "the metal", "about": "These values are gathered from the members' own records, and the series may have further members that aren't given here. A pair of members is compared in the methods that have both. The methods disagree on it if two put it in opposite orders, each by more than any stated margin, and it's otherwise too close to tell if one is within that margin. Signs are counted likewise. A percentage is null where the mean size is within the margin. Agreement between methods doesn't show that they're right.", "quantities": [{"quantity": "the barrier for one neutral atom to pass through, from where it lands on the upper face (0 where it falls into the opening; a low one can hide a deep trap, as it leaves out the energy to get away), in eV", "methods_and_checks": ["Plane-wave PAW DFT in our DFT code, on a neutral, free-standing sheet. r²SCAN+rVV10 (in TaS₂ and NbS₂, rev-vdW-DF2) relaxed the minima and paths, which the learned potential PET-MAD-S 1.6 proposed, and the other functionals are single points at its structures. The barriers are unchecked, as we found no measured one for a metal's passage through a known opening. Against related measurements, mostly on supported sheets or bulk crystals, r²SCAN+rVV10 missed two of our marks. Taking a top under the free atom's energy plus 0.3 eV as passable, it gave 4 of 5 reported outcomes (3 of them inferred with DFT's help), but not the only one that was blocked, Au at bilayer silica. For K on graphene it gave a binding 46% (0.46 eV) stronger, and a height just over 7% lower, than those on graphite, against marks of 25% and 7%. It met our marks on 6 bond lengths in graphene's holes (1.2% off on average; 4 are EXAFS fits of N-doped carbon powders) and on adatoms' sites and magnetism (5 of 6 right, but not Co's site). The search can miss a lower path or minimum. A second one, with other random starts and twice the effort, moved 5 of 58 random cases' barriers by over 0.1 eV: one down by 0.4 eV (53%), and four up by 8 to 14%. Another learned potential led DFT to a barrier over 0.1 eV lower in 2 of 27 (by 4 to 5%), and to such a deeper minimum in 1 of 28 (by 7% of its binding). Cells about twice as large moved 10 barriers by 0.05 eV on average (1.5% of their mean, but 45% of the smallest), and their binding energies by up to 7%, though the cases that depend most on the k-mesh weren't among them. In 4 cases VASP, on the same structures, differed by up to 0.02 eV in the barrier (at most 8%) and up to 0.13 eV in the binding energy (29% of that one)."], "members": [{"member": "Li", "note": "In r²SCAN+rVV10 the opening holds the atom 1.4 eV more tightly than the perfect sheet does, so getting away costs more than passing.", "r²SCAN+rVV10": 0.25, "HSE06+rVV10": 0.28, "rev-vdW-DF2": 0.22, "RPBE": 0.17}, {"member": "Na", "note": "In r²SCAN+rVV10 the opening holds the atom 1.5 eV more tightly than the perfect sheet does, so getting away costs more than passing.", "r²SCAN+rVV10": 1.17, "HSE06+rVV10": 1.14, "rev-vdW-DF2": 1.15, "RPBE": 1.09}, {"member": "Mg", "note": "In r²SCAN+rVV10 the opening holds the atom 2.4 eV more tightly than the perfect sheet does, so getting away costs more than passing.", "r²SCAN+rVV10": 0.38, "HSE06+rVV10": 0.4, "rev-vdW-DF2": 0.4, "RPBE": 0.38}, {"member": "Al", "note": "A trap lies on the path, out of which the atom has to climb about 0.6 eV in r²SCAN+rVV10, more than the barrier from above. On the way from below the atom meets a trap, out of which it has to climb about 1.7 eV in r²SCAN+rVV10, more than the barrier from that side. In r²SCAN+rVV10 the opening holds the atom 3.4 eV more tightly than the perfect sheet does, so getting away costs more than passing.", "r²SCAN+rVV10": 0.05, "HSE06+rVV10": 0.12, "rev-vdW-DF2": 0.1, "RPBE": 0.1}, {"member": "K", "r²SCAN+rVV10": 2.54, "HSE06+rVV10": 2.44, "rev-vdW-DF2": 2.39, "RPBE": 2.48}, {"member": "Ca", "note": "In r²SCAN+rVV10 the opening holds the atom 3.4 eV more tightly than the perfect sheet does, so getting away costs more than passing.", "r²SCAN+rVV10": 0.85, "HSE06+rVV10": 0.81, "rev-vdW-DF2": 0.89, "RPBE": 0.83}, {"member": "Sc", "note": "In r²SCAN+rVV10 the opening holds the atom 4.8 eV more tightly than the perfect sheet does, so getting away costs more than passing.", "r²SCAN+rVV10": 0.42, "HSE06+rVV10": 0.35, "rev-vdW-DF2": 0.48, "RPBE": 0.44}, {"member": "Ti", "note": "In r²SCAN+rVV10 the cell's moment is 0 μB at the upper landing and 2 at the top, so the barrier assumes that the spin changes freely on the way. In r²SCAN+rVV10 the opening holds the atom 5.1 eV more tightly than the perfect sheet does, so getting away costs more than passing.", "r²SCAN+rVV10": 0.11, "HSE06+rVV10": 0.12, "rev-vdW-DF2": 0.12, "RPBE": 0.02}, {"member": "V", "note": "From above the atom relaxes as far as it does from below, so no barrier was found on the way in. What holds it back is the depth of its minimum. From below, another drop stopped further out, at a height of -3.2 Å and 3.6 eV higher in r²SCAN+rVV10, and the hop in from there wasn't climbed. In r²SCAN+rVV10 the opening holds the atom 4.3 eV more tightly than the perfect sheet does, so getting away costs more than passing.", "r²SCAN+rVV10": 0.0}, {"member": "Cr", "note": "In r²SCAN+rVV10 the opening holds the atom 3.3 eV more tightly than the perfect sheet does, so getting away costs more than passing.", "r²SCAN+rVV10": 0.14, "HSE06+rVV10": 0.1, "rev-vdW-DF2": 0.2, "RPBE": 0.17}, {"member": "Mn", "note": "In r²SCAN+rVV10 the opening holds the atom 3.7 eV more tightly than the perfect sheet does, so getting away costs more than passing.", "r²SCAN+rVV10": 0.07, "HSE06+rVV10": 0.05, "rev-vdW-DF2": 0.14, "RPBE": 0.12}, {"member": "Fe", "note": "In r²SCAN+rVV10 the cell's moment is 2 μB at the upper landing and 4 at the top, so the barrier assumes that the spin changes freely on the way. In r²SCAN+rVV10 the opening holds the atom 3.9 eV more tightly than the perfect sheet does, so getting away costs more than passing. The top is a crossing of two electronic states, and not a smooth saddle. Other functionals would put that crossing elsewhere, so their single points there are probably too low.", "r²SCAN+rVV10": 0.25, "HSE06+rVV10": 0.21, "rev-vdW-DF2": 0.23, "RPBE": 0.15}, {"member": "Co", "note": "A negative barrier means that those single points put the top's structure under the landing's, so that they show no barrier at that structure. In r²SCAN+rVV10 the cell's moment is 1 μB at the upper landing and 3 at the top, so the barrier assumes that the spin changes freely on the way. In r²SCAN+rVV10 the opening holds the atom 3.3 eV more tightly than the perfect sheet does, so getting away costs more than passing.", "r²SCAN+rVV10": 0.2, "HSE06+rVV10": 0.06, "rev-vdW-DF2": 0.24}, {"member": "Ni", "note": "From above the atom relaxes as far as it does from below, so no barrier was found on the way in. What holds it back is the depth of its minimum. In r²SCAN+rVV10 the opening holds the atom 2.4 eV more tightly than the perfect sheet does, so getting away costs more than passing.", "r²SCAN+rVV10": 0.0}, {"member": "Cu", "note": "A negative barrier means that those single points put the top's structure under the landing's, so that they show no barrier at that structure. In r²SCAN+rVV10 the opening holds the atom 2.6 eV more tightly than the perfect sheet does, so getting away costs more than passing.", "r²SCAN+rVV10": 0.02, "HSE06+rVV10": 0.03, "rev-vdW-DF2": 0.0, "RPBE": 0.0}, {"member": "Zn", "note": "In r²SCAN+rVV10 the opening holds the atom 1.6 eV more tightly than the perfect sheet does, so getting away costs more than passing.", "r²SCAN+rVV10": 0.34, "HSE06+rVV10": 0.32, "rev-vdW-DF2": 0.36, "RPBE": 0.32}, {"member": "Ga", "note": "A trap lies on the path, out of which the atom has to climb about 0.8 eV in r²SCAN+rVV10, more than the barrier from above. On the way from below the atom meets a trap, out of which it has to climb about 1.0 eV in r²SCAN+rVV10, more than the barrier from that side. In r²SCAN+rVV10 the opening holds the atom 2.2 eV more tightly than the perfect sheet does, so getting away costs more than passing.", "r²SCAN+rVV10": 0.39, "HSE06+rVV10": 0.35, "rev-vdW-DF2": 0.42, "RPBE": 0.52}, {"member": "Nb", "note": "From above the atom relaxes as far as it does from below, so no barrier was found on the way in. What holds it back is the depth of its minimum. In r²SCAN+rVV10 the opening holds the atom 6.6 eV more tightly than the perfect sheet does, so getting away costs more than passing.", "r²SCAN+rVV10": 0.0}, {"member": "Mo", "note": "A trap lies on the path, out of which the atom has to climb about 1.2 eV in r²SCAN+rVV10, more than the barrier from above. In r²SCAN+rVV10 the opening holds the atom 6.0 eV more tightly than the perfect sheet does, so getting away costs more than passing.", "r²SCAN+rVV10": 1.0, "HSE06+rVV10": 1.14, "rev-vdW-DF2": 0.89, "RPBE": 0.87}, {"member": "Ru", "note": "The lowest drop from below turned the rebuilt opening over, by moving one of its atoms across the sheet. The guest can pass without that, so the lower landing is taken instead as another drop's minimum, which has about the same energy in r²SCAN+rVV10 on the coarser k-mesh. From above the atom relaxes as far as it does from below, so no barrier was found on the way in. What holds it back is the depth of its minimum. From below, another drop stopped further out, at a height of -0.7 Å and 0.7 eV higher in r²SCAN+rVV10, and the hop in from there wasn't climbed. In r²SCAN+rVV10 the opening holds the atom 4.8 eV more tightly than the perfect sheet does, so getting away costs more than passing.", "r²SCAN+rVV10": 0.0}, {"member": "Pd", "note": "From below the atom can stop at a height of -1.4 Å, but a way that never rises more than 0.1 eV above that leads on to a minimum that is 0.58 eV lower, in r²SCAN+rVV10 on the coarser k-mesh. So that minimum is taken as the landing. A negative barrier means that those single points put the top's structure under the landing's, so that they show no barrier at that structure. In r²SCAN+rVV10 the opening holds the atom 2.7 eV more tightly than the perfect sheet does, so getting away costs more than passing.", "r²SCAN+rVV10": 0.03, "HSE06+rVV10": 0.02, "rev-vdW-DF2": 0.02, "RPBE": -0.02}, {"member": "Ag", "note": "In r²SCAN+rVV10 the opening holds the atom 2.0 eV more tightly than the perfect sheet does, so getting away costs more than passing.", "r²SCAN+rVV10": 0.24, "HSE06+rVV10": 0.3, "rev-vdW-DF2": 0.25, "RPBE": 0.26}, {"member": "Cd", "note": "In r²SCAN+rVV10 the opening holds the atom 1.0 eV more tightly than the perfect sheet does, so getting away costs more than passing.", "r²SCAN+rVV10": 0.43, "HSE06+rVV10": 0.41, "rev-vdW-DF2": 0.47, "RPBE": 0.45}, {"member": "In", "note": "In r²SCAN+rVV10 the opening holds the atom 1.7 eV more tightly than the perfect sheet does, so getting away costs more than passing.", "r²SCAN+rVV10": 0.5, "HSE06+rVV10": 0.39, "rev-vdW-DF2": 0.59, "RPBE": 0.71}, {"member": "Sn", "note": "In r²SCAN+rVV10 the cell's moment is 2 μB at the upper landing and 0 at the top, so the barrier assumes that the spin changes freely on the way. In r²SCAN+rVV10 the opening holds the atom 2.2 eV more tightly than the perfect sheet does, so getting away costs more than passing.", "r²SCAN+rVV10": 0.52, "HSE06+rVV10": 0.45, "rev-vdW-DF2": 0.57, "RPBE": 0.55}, {"member": "Sb", "note": "In r²SCAN+rVV10 the opening holds the atom 2.5 eV more tightly than the perfect sheet does, so getting away costs more than passing.", "r²SCAN+rVV10": 1.2, "HSE06+rVV10": 1.27, "rev-vdW-DF2": 1.14, "RPBE": 1.01}, {"member": "Cs", "note": "The program couldn't confirm that the top is a first-order saddle.", "r²SCAN+rVV10": 4.24, "HSE06+rVV10": 3.99, "rev-vdW-DF2": 3.99, "RPBE": 4.24}, {"member": "Hf", "note": "From above the atom relaxes as far as it does from below, so no barrier was found on the way in. What holds it back is the depth of its minimum. From below, another drop stopped further out, at a height of -2.4 Å and 4.8 eV higher in r²SCAN+rVV10, and the hop in from there wasn't climbed. In r²SCAN+rVV10 the opening holds the atom 6.7 eV more tightly than the perfect sheet does, so getting away costs more than passing.", "r²SCAN+rVV10": 0.0}, {"member": "Ta", "note": "A negative barrier means that those single points put the top's structure under the landing's, so that they show no barrier at that structure. In r²SCAN+rVV10 the opening holds the atom 7.5 eV more tightly than the perfect sheet does, so getting away costs more than passing.", "r²SCAN+rVV10": 0.06, "HSE06+rVV10": 0.12, "rev-vdW-DF2": 0.01}, {"member": "W", "note": "A trap lies on the path, out of which the atom has to climb about 1.4 eV in r²SCAN+rVV10, more than the barrier from above. On the way from below the atom meets a trap, out of which it has to climb about 0.5 eV in r²SCAN+rVV10, more than the barrier from that side. In r²SCAN+rVV10 the opening holds the atom 7.5 eV more tightly than the perfect sheet does, so getting away costs more than passing.", "r²SCAN+rVV10": 0.89, "HSE06+rVV10": 1.02, "rev-vdW-DF2": 0.78, "RPBE": 0.75}, {"member": "Re", "note": "From above the atom relaxes as far as it does from below, so no barrier was found on the way in. What holds it back is the depth of its minimum. From below, another drop stopped further out, at a height of -1.2 Å and 3.6 eV higher in r²SCAN+rVV10, and the hop in from there wasn't climbed.", "r²SCAN+rVV10": 0.0}, {"member": "Ir", "note": "A negative barrier means that those single points put the top's structure under the landing's, so that they show no barrier at that structure. In r²SCAN+rVV10 the opening holds the atom 5.3 eV more tightly than the perfect sheet does, so getting away costs more than passing.", "r²SCAN+rVV10": 0.12, "HSE06+rVV10": 0.23, "rev-vdW-DF2": 0.0, "RPBE": -0.05}, {"member": "Pt", "note": "From above the atom relaxes as far as it does from below, so no barrier was found on the way in. What holds it back is the depth of its minimum. Another drop stopped further out, at a height of 1.4 Å and 1.3 eV higher in r²SCAN+rVV10, and the hop in from there wasn't climbed. From below, another drop stopped further out, at a height of -1.8 Å and 1.5 eV higher in r²SCAN+rVV10, and the hop in from there wasn't climbed. In r²SCAN+rVV10 the opening holds the atom 4.0 eV more tightly than the perfect sheet does, so getting away costs more than passing.", "r²SCAN+rVV10": 0.0}, {"member": "Au", "note": "From below the atom can stop at a height of -2.0 Å, but a way that never rises more than 0.1 eV above that leads on to a minimum that is 0.20 eV lower, in r²SCAN+rVV10 on the coarser k-mesh. So that minimum is taken as the landing. In r²SCAN+rVV10 the opening holds the atom 2.6 eV more tightly than the perfect sheet does, so getting away costs more than passing.", "r²SCAN+rVV10": 0.21, "HSE06+rVV10": 0.19, "rev-vdW-DF2": 0.2, "RPBE": 0.2}, {"member": "Pb", "note": "In r²SCAN+rVV10 the opening holds the atom 2.1 eV more tightly than the perfect sheet does, so getting away costs more than passing.", "r²SCAN+rVV10": 1.25, "HSE06+rVV10": 1.15, "rev-vdW-DF2": 1.16, "RPBE": 1.18}, {"member": "Bi", "note": "In r²SCAN+rVV10 the opening holds the atom 2.1 eV more tightly than the perfect sheet does, so getting away costs more than passing.", "r²SCAN+rVV10": 1.45, "HSE06+rVV10": 1.48, "rev-vdW-DF2": 1.33, "RPBE": 1.23}]}, {"quantity": "the atom's binding energy in the deepest minimum that was found at the opening with the sheet's atoms in their places, from the free atom (positive where it binds), in eV", "methods_and_checks": ["Plane-wave PAW DFT in our DFT code, on a neutral, free-standing sheet. r²SCAN+rVV10 (in TaS₂ and NbS₂, rev-vdW-DF2) relaxed the minima and paths, which the learned potential PET-MAD-S 1.6 proposed, and the other functionals are single points at its structures. The barriers are unchecked, as we found no measured one for a metal's passage through a known opening. Against related measurements, mostly on supported sheets or bulk crystals, r²SCAN+rVV10 missed two of our marks. Taking a top under the free atom's energy plus 0.3 eV as passable, it gave 4 of 5 reported outcomes (3 of them inferred with DFT's help), but not the only one that was blocked, Au at bilayer silica. For K on graphene it gave a binding 46% (0.46 eV) stronger, and a height just over 7% lower, than those on graphite, against marks of 25% and 7%. It met our marks on 6 bond lengths in graphene's holes (1.2% off on average; 4 are EXAFS fits of N-doped carbon powders) and on adatoms' sites and magnetism (5 of 6 right, but not Co's site). The search can miss a lower path or minimum. A second one, with other random starts and twice the effort, moved 5 of 58 random cases' barriers by over 0.1 eV: one down by 0.4 eV (53%), and four up by 8 to 14%. Another learned potential led DFT to a barrier over 0.1 eV lower in 2 of 27 (by 4 to 5%), and to such a deeper minimum in 1 of 28 (by 7% of its binding). Cells about twice as large moved 10 barriers by 0.05 eV on average (1.5% of their mean, but 45% of the smallest), and their binding energies by up to 7%, though the cases that depend most on the k-mesh weren't among them. In 4 cases VASP, on the same structures, differed by up to 0.02 eV in the barrier (at most 8%) and up to 0.13 eV in the binding energy (29% of that one)."], "members": [{"member": "Li", "r²SCAN+rVV10": 2.65, "HSE06+rVV10": 2.69, "rev-vdW-DF2": 2.52, "RPBE": 2.34}, {"member": "Na", "r²SCAN+rVV10": 2.32, "HSE06+rVV10": 2.31, "rev-vdW-DF2": 2.03, "RPBE": 1.81}, {"member": "Mg", "r²SCAN+rVV10": 2.67, "HSE06+rVV10": 2.66, "rev-vdW-DF2": 2.26, "RPBE": 2.02}, {"member": "Al", "r²SCAN+rVV10": 4.34, "HSE06+rVV10": 4.46, "rev-vdW-DF2": 3.98, "RPBE": 3.69}, {"member": "K", "r²SCAN+rVV10": 2.7, "HSE06+rVV10": 2.68, "rev-vdW-DF2": 2.37, "RPBE": 2.01}, {"member": "Ca", "r²SCAN+rVV10": 4.36, "HSE06+rVV10": 4.19, "rev-vdW-DF2": 3.91, "RPBE": 3.41}, {"member": "Sc", "r²SCAN+rVV10": 6.37, "HSE06+rVV10": 6.22, "rev-vdW-DF2": 6.21, "RPBE": 5.63}, {"member": "Ti", "r²SCAN+rVV10": 6.61, "HSE06+rVV10": 6.43, "rev-vdW-DF2": 7.02, "RPBE": 6.39}, {"member": "V", "r²SCAN+rVV10": 5.87, "HSE06+rVV10": 5.31, "rev-vdW-DF2": 6.45, "RPBE": 5.86}, {"member": "Cr", "r²SCAN+rVV10": 4.2, "HSE06+rVV10": 3.78, "rev-vdW-DF2": 4.55, "RPBE": 4.02}, {"member": "Mn", "r²SCAN+rVV10": 4.19, "HSE06+rVV10": 3.69, "rev-vdW-DF2": 4.34, "RPBE": 3.85}, {"member": "Fe", "note": "The top is a crossing of two electronic states, and not a smooth saddle. Other functionals would put that crossing elsewhere, so their single points there are probably too low.", "r²SCAN+rVV10": 5.14, "HSE06+rVV10": 4.31, "rev-vdW-DF2": 5.29, "RPBE": 4.61}, {"member": "Co", "r²SCAN+rVV10": 4.98, "HSE06+rVV10": 4.0, "rev-vdW-DF2": 5.38, "RPBE": 4.55}, {"member": "Ni", "r²SCAN+rVV10": 5.02, "HSE06+rVV10": 4.02, "rev-vdW-DF2": 5.15, "RPBE": 4.42}, {"member": "Cu", "r²SCAN+rVV10": 3.95, "HSE06+rVV10": 3.48, "rev-vdW-DF2": 3.44, "RPBE": 2.9}, {"member": "Zn", "r²SCAN+rVV10": 1.8, "HSE06+rVV10": 1.77, "rev-vdW-DF2": 1.29, "RPBE": 0.87}, {"member": "Ga", "r²SCAN+rVV10": 3.16, "HSE06+rVV10": 3.3, "rev-vdW-DF2": 2.81, "RPBE": 2.32}, {"member": "Nb", "r²SCAN+rVV10": 8.26, "HSE06+rVV10": 8.42, "rev-vdW-DF2": 8.79, "RPBE": 7.94}, {"member": "Mo", "r²SCAN+rVV10": 6.72, "HSE06+rVV10": 6.76, "rev-vdW-DF2": 7.59, "RPBE": 6.61}, {"member": "Ru", "r²SCAN+rVV10": 6.98, "HSE06+rVV10": 6.58, "rev-vdW-DF2": 7.47, "RPBE": 6.5}, {"member": "Pd", "r²SCAN+rVV10": 4.96, "HSE06+rVV10": 4.46, "rev-vdW-DF2": 4.65, "RPBE": 3.82}, {"member": "Ag", "r²SCAN+rVV10": 2.7, "HSE06+rVV10": 2.63, "rev-vdW-DF2": 2.37, "RPBE": 1.6}, {"member": "Cd", "r²SCAN+rVV10": 1.23, "HSE06+rVV10": 1.35, "rev-vdW-DF2": 0.82, "RPBE": 0.2}, {"member": "In", "r²SCAN+rVV10": 2.64, "HSE06+rVV10": 2.9, "rev-vdW-DF2": 2.35, "RPBE": 1.69}, {"member": "Sn", "r²SCAN+rVV10": 3.16, "HSE06+rVV10": 3.46, "rev-vdW-DF2": 3.13, "RPBE": 2.42}, {"member": "Sb", "r²SCAN+rVV10": 2.72, "HSE06+rVV10": 3.18, "rev-vdW-DF2": 2.85, "RPBE": 1.88}, {"member": "Cs", "note": "The program couldn't confirm that the top is a first-order saddle.", "r²SCAN+rVV10": 2.93, "HSE06+rVV10": 2.95, "rev-vdW-DF2": 2.57, "RPBE": 2.09}, {"member": "Hf", "r²SCAN+rVV10": 8.47, "HSE06+rVV10": 8.61, "rev-vdW-DF2": 8.2, "RPBE": 7.62}, {"member": "Ta", "r²SCAN+rVV10": 9.51, "HSE06+rVV10": 9.62, "rev-vdW-DF2": 9.48, "RPBE": 8.82}, {"member": "W", "r²SCAN+rVV10": 8.65, "HSE06+rVV10": 8.8, "rev-vdW-DF2": 9.19, "RPBE": 8.25}, {"member": "Re", "r²SCAN+rVV10": 7.9, "HSE06+rVV10": 7.71, "rev-vdW-DF2": 8.1, "RPBE": 7.26}, {"member": "Ir", "r²SCAN+rVV10": 7.82, "HSE06+rVV10": 7.79, "rev-vdW-DF2": 8.0, "RPBE": 6.99}, {"member": "Pt", "r²SCAN+rVV10": 6.71, "HSE06+rVV10": 6.48, "rev-vdW-DF2": 6.63, "RPBE": 5.69}, {"member": "Au", "r²SCAN+rVV10": 3.52, "HSE06+rVV10": 3.46, "rev-vdW-DF2": 3.21, "RPBE": 2.34}, {"member": "Pb", "r²SCAN+rVV10": 3.02, "HSE06+rVV10": 3.34, "rev-vdW-DF2": 3.14, "RPBE": 2.29}, {"member": "Bi", "r²SCAN+rVV10": 2.41, "HSE06+rVV10": 2.94, "rev-vdW-DF2": 2.62, "RPBE": 1.6}], "agreement": {"margin": 0.1, "all methods": {"on_each_member's_sign": {"agree": 36, "disagree": 0}, "on_each_pair's_order": {"agree": 557, "disagree": 35, "too_close_to_tell": 38}}, "HSE06+rVV10 against r²SCAN+rVV10": {"on_each_member's_sign": {"agree": 36, "disagree": 0}, "on_each_pair's_order": {"agree": 583, "disagree": 12, "too_close_to_tell": 35}, "mean_difference": -0.108, "mean_absolute_difference_as_percent_of_the_mean_size": 5.7, "mean_absolute_difference_in_changes_between_members_as_percent_of_their_mean_size": 15.7}, "rev-vdW-DF2 against r²SCAN+rVV10": {"on_each_member's_sign": {"agree": 36, "disagree": 0}, "on_each_pair's_order": {"agree": 581, "disagree": 13, "too_close_to_tell": 36}, "mean_difference": -0.0133, "mean_absolute_difference_as_percent_of_the_mean_size": 6.7, "mean_absolute_difference_in_changes_between_members_as_percent_of_their_mean_size": 16.3}, "RPBE against r²SCAN+rVV10": {"on_each_member's_sign": {"agree": 36, "disagree": 0}, "on_each_pair's_order": {"agree": 576, "disagree": 12, "too_close_to_tell": 42}, "mean_difference": -0.676, "mean_absolute_difference_as_percent_of_the_mean_size": 14.3, "mean_absolute_difference_in_changes_between_members_as_percent_of_their_mean_size": 13.7}}}]}